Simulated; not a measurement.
{"formula": "RhCu5Al6", "space_group": "Cmmm", "property": "orbital make-up of the electronic states", "method": {"name": "r²SCAN, with Löwdin's projections of the states", "program": "our DFT code", "known_error": "In our tests on 61 crystals, our DFT code and VASP agreed within 0.05 eV on a centre and 1 point on a share nine times in ten, but another choice of orbitals often changes a share by 10 to 60% of itself, and typically moves a centre by 0.1 eV, or by 0.3 for an early metal's d and 0.7 for a metal's p."}, "notes": ["Our DFT code projects the states on free atoms' orbitals, made orthogonal by Löwdin's method, and our own script averages over energy, so counts and shares are approximate.", "A shell's centre is the mean energy of the middle 80% of its filled states, over all its element's atoms, and its marks are the means around their 10% and 90% points. Its count includes its share of the bonds, so a formally empty shell has one too.", "Energies are from the Fermi level, and states are counted down to −12 eV, or −17 for Al 3p. A shell may have gaps between its marks, so its centre is a mean and needn't be a level. Weight in a distant band can pull a mark far out, and the centre too.", "Densities of states are of both spins, and are converged to about 5%, except beside narrow peaks and in dips. Those at the Fermi level are averaged over about 0.1 eV, so beside a steep edge they take in its tail.", "The rest of the states lies in shells that aren't named, such as most elements' outer s, or in no orbital, as between the atoms. Most metals' empty p shells aren't projected on, so their neighbours' counts and shares take in part of that weight."], "values": {"filled_shells": {"Rh 4d": {"electrons_per_atom": 8.6, "centre_eV": -3.61, "lower_mark_eV": -6.0, "upper_mark_eV": -1.6}, "Cu 3d": {"electrons_per_atom": 9.7, "centre_eV": -4.43, "lower_mark_eV": -5.6, "upper_mark_eV": -3.3}, "Al 3p": {"electrons_per_atom": 2.5, "centre_eV": -4.76, "lower_mark_eV": -8.9, "upper_mark_eV": -1.1}}, "states_at_the_fermi_level_per_eV_per_atom": 0.18, "mean_states_per_eV_per_atom_in_ranges_from_the_fermi_level": {"−1.5 to 0 eV": 0.24, "−0.3 to 0 eV": 0.17, "0 to 0.3 eV": 0.19, "0 to 1.5 eV": 0.27}, "shares_at_the_fermi_level_percent": {"Al 3p": 46, "Cu 3d": 11, "Rh 4d": 9, "the rest": 34}, "states_at_the_fermi_level_per_eV_per_atom_of_its_element": {"Rh 4d": 0.19, "Cu 3d": 0.049, "Al 3p": 0.16}}, "structure": {"cell": {"a": 4.184, "b": 12.553, "c": 5.917}, "sites": [["Rh", "2a", 0, 0, 0], ["Cu", "2d", 0, 0, 0.5], ["Cu", "4i", 0, 0.3361, 0], ["Cu", "4j", 0, 0.3298, 0.5], ["Al", "4l", 0, 0.5, 0.2547], ["Al", "8n", 0, 0.1671, 0.2478]], "relaxed_in": "r²SCAN", "starting_structure": "a calculated one from the Alexandria database"}, "ground_state": {"method": "r²SCAN", "program": "our DFT code", "energy_above_hull_meV_per_atom": 18, "magnetic_order": "none"}, "notes_on_the_results": {"notes": ["Within 1.5 eV of the Fermi level the density of states, per eV and atom and averaged over about 0.1 eV, is highest (0.45) at +1.40 eV. Within 1.5 eV of the Fermi level it is lowest (0.17) at +0.40 eV."]}, "run_times": {"this_property": ["Our DFT code, r²SCAN single point with density of states (12 atoms, 486 k-points, 3,179-point k-mesh for the density of states): 35 s on 16 vCPUs (AMD EPYC)."]}}